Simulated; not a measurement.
{"formula": "NaLiMn2Br6", "space_group": "R3", "property": "magnetic ground state among collinear orders", "method": {"name": "r²SCAN+U+rVV10 (U = 1.7 eV on Mn)", "program": "dft", "known_error": "On oxides and halides with a U in our tests, it told rightly whether a magnet has a net moment or is an antiferromagnet in 158 of 184, missed measured ordered moments by 0.3 μB on average, and gave an order to 10 of 11 that really have none. Its competing phases and elements may have used any of our builds. Put on one zero, their energies agreed within 0.13 meV per atom in nine of ten, but about one magnetic run in fifty ended in another state."}, "notes": ["The moments are spins alone, and a site's is that within a sphere whose radius is about 0.4 of its atom's shortest bond.", "A label such as Mn1 counts that element's sites, in the structure's order.", "In our tests on five chlorides and bromides, the gap in r²SCAN with a U was up to 1.5 eV too narrow."], "caution": "Some of these results are doubtful; see the notes after them.", "values": {"magnetic_order": "ferrimagnetic", "kind_of_order_is_decided_in_this_method": true, "net_moment_μB_per_formula_unit": 0.0, "site_moments_μB": {"Mn1": 4.54, "Mn2": -4.53}, "list_of_orders": [{"order": "the ground state's order (spins opposed in all of the Mn1–Mn2 pairs at 4.99 Å and all at 5.09 Å)", "energy_meV_per_magnetic_atom": -23}, {"order": "spins opposed in 2/3 of the Mn1–Mn2 pairs at 4.99 Å and 2/3 at 5.09 Å", "energy_meV_per_magnetic_atom": -16.5}, {"order": "spins opposed in none of the Mn1–Mn2 pairs at 4.99 Å and all at 5.09 Å", "energy_meV_per_magnetic_atom": -13.5}, {"order": "spins opposed in 1/3 of the Mn1–Mn2 pairs at 4.99 Å and 2/3 at 5.09 Å", "energy_meV_per_magnetic_atom": -12.6}, {"order": "parallel spins", "energy_meV_per_magnetic_atom": 0}]}, "structure": {"cell": {"a": 6.87, "c": 18.649}, "sites": [["Na", "3a", 0, 0, 0], ["Li", "3a", 0, 0, 0.4942], ["Mn", "3a", 0, 0, 0.3034], ["Mn", "3a", 0, 0, 0.8075], ["Br", "9b", 0.0067, 0.3508, 0.5621], ["Br", "9b", 0.0137, 0.6384, 0.0654]], "relaxed_in": "r²SCAN+U+rVV10 (U = 1.7 eV on Mn)", "starting_structure": "a calculated one from the Alexandria database"}, "ground_state": {"method": "r²SCAN+U+rVV10", "program": "dft", "energy_above_hull_meV_per_atom": 39}, "notes_on_the_results": {"notes": ["By their coarse meshes of k-points, the list's energies can be several meV off.", "Its opposed Mn moments are equal, as in an antiferromagnet, and it counts as ferrimagnetic only because no symmetry relates their sites. Spins are opposed in all of the Mn1–Mn2 pairs at 4.99 Å and in all at 5.09 Å. The pairs that Br bridges at over 140° are Mn–Br–Mn at 5.09 Å (140°), all opposed.", "This is the lowest state found from eight collinear starts. The list's distances and energies, per Mn, are from rougher runs with fewer k-points, on the structure relaxed from parallel spins. With the full k-points, and relaxed only where that promised a gain, this state lies 23 meV per Mn below parallel spins. Relaxing this order promised next to no gain, so its structure is the one to which the parallel start relaxed. The list leaves out further states, from −12.2 up."]}}